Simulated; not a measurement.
{"material": "amorphous Si₉₃Mg₇ oxynitride with 82% N", "family": "silicate glasses and oxynitrides", "design": {"base": "Si", "second": "Mg", "second_percent": 7, "third": null, "third_percent": 0, "fourth": null, "fourth_percent": 0, "nitrogen": 82}, "nominal_atomic_percent": {"Mg": 2.96, "N": 47.38, "O": 10.4, "Si": 39.26}, "method": "The learned potential PET-MAD-S 1.6 cooled 6 melts of about 98 atoms (starting temperature 3600 to 4300 K) at 79 to 96 K/ps, with its pressure corrected to DFT's, to 45% of their starting temperature, and then to 300 K in a few ps. r²SCAN+rVV10 then relaxed each glass's atoms and volume at 0 K. Springs kept the hot anions from pairing. So fast a quench leaves more disorder than a real glass has, and the composition may really crystallise or unmix. VASP then calculated the cells in r²SCAN+rVV10 at one k-point, without spin. A learned potential proposes how the ions follow a strain or a field, and directions in which it slides are pinned. That can leave one cell's modulus a fifth too high. The moduli are Voigt's averages, an upper bound. Neighbours are counted within 1.32 times the cation's usual distance to its three nearest anions, and their means are over the cations. The mean bond length averages each kind of bond's median. The formation energy is from the elements' crystals and molecules, with no correction. The electrons' responses are plain r²SCAN's. The spectrum is of independent electrons on a finer mesh, with the empty bands raised by HSE06's shift. Tauc's line is fitted where α is 30,000 to 200,000 per cm, and no gap is given where it ends well below the cells' lowest transitions. The index is at 633 nm, from ε∞ in a finite field, with that spectrum's dispersion.", "check_against_measurements": {"summary": "Against measurements on dense films and bulk glasses of oxides and oxynitrides, this method's mean error, and its root-mean-square error in a change, were: density 1% low and 5% (45 cases); Young's modulus 18% low and 21% (29 cases); index 1% high and 3% (34 cases); dielectric constant κ 3% low and 37% (76 cases); Tauc gap 13% low and 23% (31 cases, and 1 with no value). Over amorphous materials of all sorts, they were 1% high and 2% for 50 bond lengths, and 1% high and 13% for 53 coordination numbers. No formation energy or thermal conductivity was compared.", "properties": {"density": {"bar": "met", "least_change_taken_as_resolved": "12%"}, "Young's modulus": {"bar": "missed, with an error in a change of 21% (23% among films), against a bar of 11% and 64% for predicting no change", "least_change_taken_as_resolved": "26%"}, "refractive index": {"bar": "missed, with an error in a change of 4.1% among films, against a bar of 3.5% and 19% for predicting no change", "least_change_taken_as_resolved": "7%"}, "dielectric constant κ": {"bar": "missed, with an error in a change of 37% (45% among films), against a bar of 15% and 90% for predicting no change", "least_change_taken_as_resolved": "45%"}, "Tauc gap": {"bar": "missed, with an error in a change of 23%, against a bar of 9% and 39% for predicting no change", "least_change_taken_as_resolved": "26%"}, "mean bond length": {"bar": "missed, with an error in a change of 2.7% among films, against a bar of 2% and 22% for predicting no change", "least_change_taken_as_resolved": "4%"}, "mean coordination number": {"bar": "missed, with an error in a change of 13% (15% among films), against a bar of 10% and 69% for predicting no change", "least_change_taken_as_resolved": "17%"}}}, "density_g_per_cm3": {"mean": 2.932, "standard_error": 0.025, "cells": 6}, "youngs_modulus_gpa": {"mean": 217.069, "standard_error": 3.623, "cells": 6}, "refractive_index": {"mean": 1.945, "standard_error": 0.011, "cells": 4}, "static_dielectric_constant": {"mean": 8.168, "standard_error": 0.259, "cells": 4}, "tauc_gap_ev": {"mean": 4.6, "standard_error": 0.149, "cells": 4}, "mean_coordination": {"mean": 4.04, "standard_error": 0.018, "cells": 6}, "mean_bond_length_angstrom": {"mean": 1.76, "standard_error": 0.003, "cells": 6}, "formation_energy_ev_per_atom": {"mean": -1.369, "standard_error": 0.01, "cells": 6}, "neighbours": {"Mg": {"N": {"number": 3.944, "median_distance_angstrom": 2.17}, "O": {"number": 0.667, "median_distance_angstrom": 2.045}}, "N": {"Mg": {"number": 0.255, "median_distance_angstrom": 2.17}, "Si": {"number": 2.871, "median_distance_angstrom": 1.738}}, "O": {"Mg": {"number": 0.197, "median_distance_angstrom": 2.045}, "Si": {"number": 1.984, "median_distance_angstrom": 1.633}}, "Si": {"N": {"number": 3.47, "median_distance_angstrom": 1.738}, "O": {"number": 0.526, "median_distance_angstrom": 1.633}}}, "spectrum": {"note": "Near and below the gap it includes the defect states that so fast a quench leaves.", "photon_energy_ev": [3.6, 4.1, 4.6, 5.1, 5.6, 6.1, 6.6, 7.1, 7.6], "epsilon_2": [0.0, 0.005, 0.061, 0.145, 0.362, 0.745, 1.094, 1.669, 2.281]}, "notes_on_the_results": {"remarks": ["HSE06's highest filled and lowest empty levels at Γ, which may be a defect's, lie 4.61, 4.06, 4.28, 4.15 eV apart in the cells. It puts the six levels on each side of the gap 0.93 eV further apart, on average, than r²SCAN does.", "Tauc's line is fitted to the cells' mean r²SCAN spectrum of independent electrons, raised by that much, where α is 30,000 to 200,000 cm⁻¹. α first reaches 10,000 cm⁻¹ at 4.85 eV and 100,000 cm⁻¹ at 6.10 eV.", "The cells' own indices are 1.961, 1.927, 1.968, 1.925, and those cells' mean density is 2.944 g/cm³."]}, "run_times": ["melt and quench on the learned potential PET-MAD-S 1.6, 6 runs (97 to 102 atoms): 2,793 to 3,723 s each on 4 vCPUs (AMD EPYC, Intel Xeon).", "r²SCAN+rVV10 relaxation in VASP, 6 runs (97 to 102 atoms): 196 to 398 s each on 16 vCPUs (AMD EPYC, Intel Xeon).", "r²SCAN response to a field in VASP, 4 runs (97 to 102 atoms): 369 to 838 s each on 16 vCPUs (AMD EPYC, Intel Xeon).", "r²SCAN+rVV10 force constants in VASP, 4 runs (97 to 102 atoms): 339 to 424 s each on 16 vCPUs (AMD EPYC, Intel Xeon).", "r²SCAN+rVV10 elastic constants in VASP, 6 runs (97 to 102 atoms): 432 to 867 s each on 16 vCPUs (AMD EPYC, Intel Xeon).", "HSE06 levels in VASP, 4 runs (97 to 102 atoms): 117 to 142 s each on 16 vCPUs (AMD EPYC).", "r²SCAN optical spectrum in VASP, 4 runs (97 to 102 atoms): 222 to 497 s each on 16 vCPUs (AMD EPYC, Intel Xeon)."]}